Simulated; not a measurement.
{"formula": "Pd2Pt6Ga", "space_group": "P4_2/mnm", "property": "electric field gradients and quadrupole couplings", "method": {"name": "r²SCAN", "program": "our DFT code", "known_error": "These runs use's own PAW data, which differ from the ground state's."}, "notes": ["The gradients are for atoms at rest. Vzz is the tensor's principal value of largest size. A coupling is the size of eQVzz/h, for the isotope's tabulated quadrupole moment Q (Stone, IAEA, INDC(NDS)-0833, 2021). A site's number counts its element's sites in the structure's order.", "Spin–orbit coupling is left out, which can move the gradients at and beside Pt. In our tests it moved some heavy elements' by next to nothing, and Bi's in Bi₂Se₃ by over half."], "caution": "Some of these results are doubtful; see the notes after them.", "values": {"sites": {"Pd": {"Vzz_1e21_V_per_m2": -1.29, "asymmetry": 0.55, "isotope": "105Pd", "quadrupole_coupling_size_MHz": 20.7, "highest_NQR_line_MHz": 5.89}, "Pt1": {"Vzz_1e21_V_per_m2": -3.95, "asymmetry": 0.28, "Vzz_axis": "at right angles to c"}, "Pt2": {"Vzz_1e21_V_per_m2": -2.07, "asymmetry": 0.9, "Vzz_axis": "along c"}, "Ga": {"Vzz_1e21_V_per_m2": 0.53, "asymmetry": 0.43, "isotope": "69Ga", "quadrupole_coupling_size_MHz": 2.2, "highest_NQR_line_MHz": 1.13}}}, "structure": {"cell": {"a": 8.317, "c": 3.902}, "sites": [["Pd", "4f", 0.339, 0.339, 0], ["Pt", "4g", 0.334, 0.666, 0], ["Pt", "8i", 0.0034, 0.3305, 0], ["Ga", "2a", 0, 0, 0]], "relaxed_in": "r²SCAN", "starting_structure": "a guess, made by putting other elements into another crystal's structure, and relaxing or resizing it with learned potentials"}, "ground_state": {"method": "r²SCAN", "program": "our DFT code", "energy_above_hull_meV_per_atom": 1, "magnetic_order": "none"}, "notes_on_the_results": {"notes": ["At Pt1, a coarser mesh of k-points changes the gradient by 7%.", "At Pt2, a coarser mesh of k-points changes the gradient by 11%.", "By Löwdin's projections in our DFT code, Pt1's d orbitals hold 8.97 electrons, and dxy + dx²−y² − (dxz + dyz)/2 − dz² is +0.07, with z along the axis of Vzz; Pt2's d orbitals hold 8.97 electrons, and dxy + dx²−y² − (dxz + dyz)/2 − dz² is +0.04, with z along the axis of Vzz. These counts move charge from anions to cations, so they compare only between sites with like neighbours, and to about 0.03 electron. A positive imbalance makes Vzz more positive, but uneven p orbitals, which aren't counted, often outweigh it.", "The gradient at Pd, Pt1 and Pt2 is what is left of large parts that cancel. In our repeats of gradients over 0.3 × 10²¹ V/m² that passed our other checks, our DFT code's and VASP's sizes differed by over a quarter at 3 of 36 sites of Pd.", "At Pd and Ga, a coarser mesh of k-points may change the gradient by up to a quarter, or by 0.04 × 10²¹ V/m² where it is small.", "We haven't compared a gradient at Pt1 and Pt2 with measurement, so the known error doesn't cover it.", "Where the asymmetry is near 1, Vzz's sign and axis say little."]}, "run_times": {"this_property": ["Our DFT code, r²SCAN single point with electric field gradients (18 atoms, 704 k-points): 3.2 min on 4 vCPUs (Intel Xeon).", "Our DFT code, r²SCAN single point with electric field gradients on a coarser k-mesh as a check (18 atoms, 350 k-points): 98 s on 4 vCPUs (Intel Xeon).", "Our DFT code, r²SCAN single point (18 atoms, 350 k-points): 14 s on 16 vCPUs (AMD EPYC).", "Together these used 23 vCPU-minutes."]}}